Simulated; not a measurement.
{"formula": "CdP2", "space_group": "P2_1/c", "property": "refractive index and optical absorption", "method": {"name": "r²SCAN by independent particles, moved to HSE06's gap, without excitons, local fields, phonons or spin–orbit coupling", "program": "dft", "known_error": "In our tests on 54 crystals with direct gaps over 1.2 eV, it missed the refractive index measured below the gap by 3% on average, while Abbe numbers were about a quarter too high, and absorption near the edge was often only half the measured."}, "notes": ["The onsets share the error of HSE06's gap. In our tests on 150 semiconductors to which it gave 1 to 4 eV, HSE06 missed the measured gap by 0.3 eV on average, and was up to about 1 eV too narrow in ionic ones."], "caution": "Some of these results are doubtful; see the notes after them.", "structure": {"cell": {"a": 9.502, "b": 7.631, "c": 7.954, "beta": 102.09}, "sites": [["Cd", "4e", 0.0749, 0.244, 0.3922], ["Cd", "4e", 0.3971, 0.5945, 0.2268], ["P", "4e", 0.0956, 0.7427, 0.8998], ["P", "4e", 0.2342, 0.5245, 0.4498], ["P", "4e", 0.244, 0.5213, 0.9183], ["P", "4e", 0.3635, 0.5672, 0.712]], "relaxed_in": "r²SCAN", "starting_structure": "a guess, made by putting other elements into another crystal's structure, and relaxing or resizing it with learned potentials"}, "values": {"refractive_index_at_long_wavelengths": 2.93, "electronic_permittivity": 8.61, "refractive_index_at_589_nm": 3.19, "refractive_index_at_589_nm_by_polarisation": {"along b": 3.15, "at 32° from c": 3.18, "at 44° from a": 3.25}, "birefringence_at_long_wavelengths": 0.205, "birefringence_at_589_nm": 0.105, "abbe_number": null, "onset_of_direct_absorption_at_1_per_μm_eV": 1.26, "onset_above_band_gap_eV": 0.08, "onset_of_direct_absorption_at_10_per_μm_eV": 2.91, "direct_absorption_at_589_nm_per_μm": 3.7, "efficiency_of_an_ideal_solar_cell_0.5_μm_thick_by_direct_absorption_percent": 29.6}, "measured": ["Measured on CdP2 (tetragonal): electronic permittivity 8.1 (single crystal, in the basal plane, 300 K, infrared reflectivity oscillator fit).", "Measured on CdP2 (tetragonal): electronic permittivity 7.7 (single crystal, along c, 300 K, infrared reflectivity oscillator fit).", "Measured on CdP2 (P43212): refractive index 3.422 (single crystal, at 632.8 nm, in the basal plane, 293 K)."], "ground_state": {"method": "r²SCAN", "program": "dft", "energy_above_hull_meV_per_atom": 10, "magnetic_order": "none"}, "notes_on_the_results": {"notes": ["Every transition is moved up by 0.46 eV, which makes the least direct gap 1.18 eV, as in HSE06. That is also its band gap.", "The transition across r²SCAN's least direct gap, at Γ, is weak: its Kane energy 2|p|²/m is 0.85 eV, as a mean over polarisations. The first transition at that point whose mean Kane energy is 1 eV or more lies 1.67 eV higher.", "Some polarisation reaches 1 per μm at 1.20 eV, and at 1.72 eV all of them do, a spread of 0.53 eV. The first polarisation lies along c and the last perpendicular to the bc plane, 90° apart.", "Up to 8 eV, the mean ε₂, smoothed, has peaks of 1.4 at 1.8 eV and 15 at 4.6 eV.", "Light of 589 nm lies above the direct gap, so the index there is the real part of a complex one, which we haven't tested and which can change fast with the wavelength. The mean index rises by 0.2772 from 656 to 486 nm, for an Abbe number of 7.9, which doesn't count, since the crystal absorbs at or near those wavelengths.", "Sunlight (AM1.5G) offers 40.8 mA/cm² above the band gap of 1.18 eV, of which a film 500 nm thick on a mirror, with no reflection at its front, absorbs 36.3. With only the radiative loss of a perfect absorber with that gap, a film's efficiency would be 29.6%.", "The remaining notes are on the crystal's structure and ground state.", "The crystal lies 10 meV per atom above another structure of this formula, one from the Materials Project in space group P4_12_12.", "At its size, the gap in r²SCAN is typically 20 to 40% too narrow, by our tests, and can be under half the real one."]}, "run_times": {"this_property": ["HSE06 single point with band energies (24 atoms, 30 k-points, bands at 2 k-points): 32 s on 32 vCPUs (AMD EPYC).", "r²SCAN single point with independent-particle optics, 2 runs (24 atoms, 60 k-points): 17 s (1 k-point for the optics, 35 empty bands) and 12 min (104 empty bands) on 16 vCPUs (AMD EPYC).", "Together these used 3.6 vCPU-hours."]}}